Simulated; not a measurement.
{"formula": "C8H8N2Br2", "space_group": "C2/m", "property": "electric field gradients and quadrupole couplings", "method": {"name": "r²SCAN+rVV10", "program": "dft", "known_error": "In our tests on 74 crystals, 83 quadrupole couplings of various elements lay typically 10% from the measured ones, and within 25% four times in five, though small ones can be far off."}, "notes": ["The gradients are for atoms at rest. Vzz is the tensor's principal value of largest size. A coupling is the size of eQVzz/h, for the isotope's tabulated quadrupole moment Q (Stone, IAEA, INDC(NDS)-0833, 2021). A site's number counts its element's sites in the structure's order.", "Our tests had no ²H, and no ¹⁴N in a molecule. Where water or a CH₃, NH₃ or NH₄ group turns, a measured coupling is an average, and can be far smaller.", "The remaining notes are on the crystal's structure and ground state.", "In a crystal of molecules, the gap in r²SCAN+rVV10 was typically 35 to 45% narrower than by G₀W₀ in our tests."], "caution": "Some of these results are doubtful; see the notes after them.", "structure": {"cell": {"a": 11.804, "b": 6.684, "c": 6.339, "beta": 111.48}, "sites": [["C", "4i", 0.1083, 0, 0.21], ["C", "4i", 0.2133, 0, 0.1416], ["C", "8j", 0.0314, 0.189, 0.1291], ["H", "8j", 0.0358, 0.1929, 0.7898], ["H", "8j", 0.0883, 0.3219, 0.1817], ["N", "4i", 0.294, 0, 0.0798], ["Br", "4i", 0.1774, 0, 0.5477]], "relaxed_in": "r²SCAN+rVV10", "starting_structure": "a measured one from the Crystallography Open Database"}, "values": {"sites": {"C1": {"Vzz_1e21_V_per_m2": 3.43, "asymmetry": 0.83}, "C2": {"Vzz_1e21_V_per_m2": -3.6, "asymmetry": 0.0}, "C3": {"Vzz_1e21_V_per_m2": 1.61, "asymmetry": 0.8}, "H1": {"Vzz_1e21_V_per_m2": 2.67, "asymmetry": 0.02, "isotope": "2H", "quadrupole_coupling_size_MHz": 0.185, "highest_NQR_line_MHz": 0.14}, "H2": {"Vzz_1e21_V_per_m2": 2.75, "asymmetry": 0.04, "isotope": "2H", "quadrupole_coupling_size_MHz": 0.19, "highest_NQR_line_MHz": 0.144}, "N": {"Vzz_1e21_V_per_m2": -8.07, "asymmetry": 0.08, "isotope": "14N", "quadrupole_coupling_size_MHz": 3.99, "highest_NQR_line_MHz": 3.07}, "Br": {"Vzz_1e21_V_per_m2": 78.7, "asymmetry": 0.04, "Vzz_axis": "towards a neighbouring C", "isotope": "79Br", "quadrupole_coupling_size_MHz": 587, "highest_NQR_line_MHz": 294}}}, "ground_state": {"method": "r²SCAN+rVV10", "program": "dft", "energy_above_hull_meV_per_atom": 378, "magnetic_order": "none"}, "notes_on_the_results": {"notes": ["By Löwdin's projections, Br's p orbital along the axis of Vzz holds 1.18 electrons, and the two across it 1.95 each on average. These counts move charge from anions to cations, so they compare only between sites with like neighbours, and to about 0.03 electron. In our tests such counts followed large changes of a gradient, but not always those of about 10%.", "Where the asymmetry is near 1, Vzz's sign and axis say little.", "The remaining notes are on the crystal's structure and ground state.", "Its volume ends 5% smaller than in the measured structure from which it began. The calculation leaves out thermal and zero-point expansion."]}, "run_times": {"this_property": ["r²SCAN+rVV10 single point with electric field gradients (20 atoms, 180 k-points): 7 s on 16 vCPUs (AMD EPYC).", "r²SCAN+rVV10 single point (20 atoms, 180 k-points): 10 s on 16 vCPUs (AMD EPYC).", "Together these used 4.5 vCPU-minutes."]}}